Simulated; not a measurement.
{"formula": "Ba2Sr6Ca3", "space_group": "Immm", "property": "Bader charges", "method": {"name": "r²SCAN, with Bader's analysis of the density", "program": "our DFT code", "known_error": "In our tests on over 100 crystals, our DFT code's and VASP's mean charges of an element differed by 0.01 e in the median, and by about 0.3 e at most, in perchlorates, where our DFT code's match a calculation with all the electrons."}, "notes": ["Sites are numbered by element in the order of the structure's list, and are given only where an element's atoms differ by 0.05 e or more.", "A Bader charge is not an oxidation state: in a salt it's usually smaller, and in an alloy it also counts how the atoms share the space.", "Our own script averages the atoms' charges, and gives any maximum of the density on a bond between two like atoms of a non-metal or metalloid to those atoms.", "Electrons between the atoms, as in an electride, count as an atom's unless the density has a maximum there."], "caution": "The crystal's structure or ground state is in some doubt; see the notes after the results.", "values": {"mean_charges_e": {"Ba": 0.61, "Sr": 0.38, "Ca": -1.16}, "charges_of_unlike_sites_e": {"Sr1": 0.56, "Sr2": 0.28, "Ca1": -1.44, "Ca2": -1.02}, "mean_basin_volumes_Å3": {"Ba": 46.8, "Sr": 49.5, "Ca": 77.8}}, "structure": {"cell": {"a": 6.711, "b": 9.197, "c": 20.214}, "sites": [["Ba", "4i", 0, 0, 0.1727], ["Sr", "4g", 0, 0.2675, 0], ["Sr", "8l", 0, 0.2272, 0.3581], ["Ca", "2b", 0, 0.5, 0.5], ["Ca", "4j", 0.5, 0, 0.3097]], "relaxed_in": "r²SCAN", "starting_structure": "a calculated one from the Alexandria database"}, "ground_state": {"method": "r²SCAN", "program": "our DFT code", "energy_above_hull_meV_per_atom": 78, "magnetic_order": "ferrimagnetic", "kind_of_order_is_decided_in_this_method": false}, "notes_on_the_results": {"notes": ["The remaining notes are on the crystal's structure and ground state.", "Started from a learned potential's guess instead, DFT relaxes the crystal into another form, with space group Immm and 55.79 Å³ per atom, which is 3 meV per atom lower.", "Another structure of this formula, one from Alexandria in space group R-3m, lies 56 meV per atom below the crystal.", "DFT often gives a metal weak moments that the real one lacks, so this one's may not be real."]}, "run_times": {"this_property": ["Our DFT code, r²SCAN single point with Bader charges (11 atoms, 144 k-points, spin-polarised): 5.7 min on 16 vCPUs (AMD EPYC)."]}}